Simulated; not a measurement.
{"material": "amorphous SiO₂/largely crystalline HfO₂ with an oxide layer of 75% Ga and 25% Ba", "family": "dipole layers between amorphous silica and largely crystalline hafnia", "design": {"dopant": "Ga", "codopant": "Ba", "share": 25}, "added_cations_1e14_per_cm2": {"Ba": 1.81, "Ga": 5.44}, "method": "Learned potentials made this structure. NEP89 quenched the two films, and PET-MAD relaxed them, and then, with every mass set to 25 u, melted the middle of the stack at 5000 K, held it at 3200 K for 4.5 ps, cooled it to 1400 K in 9 ps and then to 100 K, and relaxed it. r²SCAN at 500 eV (PAW, Γ point, dipole correction) then relaxed it for up to 12 steps, towards 0.12 eV/Å. Atoms tagged 0 stayed where the potentials put them, and those tagged 2 moved as one body. The undoped stacks' and crystalline oxides' values were calculated beforehand in the DFT code, with the same PAW files. A threshold shift is the vacuum step of a blank, which is the same stack with a layer of HfO₂, less this stack's.", "check_against_measurements": "This method missed its check: for six elements, differences between mean shifts were 0.32 V off, where 0.25 was allowed and predicting no change gives 0.44. That supports a large change's direction, and not its size. The other quantities are unchecked. No measured shift was compared for Ba. No measured shift was compared for Ga.", "limits": "There is no silicon channel, gate metal or fixed charge, and the layer was put at the interface by hand. The potentials have no explicit long-range electrostatics. PET-MAD's energies favour large dipoles more than r²SCAN's do, so it probably exaggerates differences between layers. The slab's free faces can set its gap. The melt's height is fixed by an assumed volume for each oxide, which the added thickness mostly repeats.", "note": "This is one small glass. Its step scatters from glass to glass by 0.6 to 1.2 V, depending on the layer, so only the mean of many is a prediction. A state's shares are as the DFT code divides it among the atoms, and another division would give other shares.", "zero_of_the_shifts": "The blank only adds HfO₂ to HfO₂, which should shift nothing, yet its vacuum step lies 0.26 ± 0.05 V from that of the stack with no layer, for an unknown cause. So the zero of these shifts is unsure by about that much, and those from the blank were mostly more negative than the measured ones.", "threshold_shift_of_all_cells_V": {"mean": -0.39, "standard_error": 0.079, "cells": 128, "mean_from_the_stack_with_no_layer": -0.126}, "r2SCAN": {"vacuum_step_hafnia_less_silica_eV": -0.944, "slab_gap_eV": 4.191, "highest_filled_state_shares": {"O": 0.94, "Si": 0.0, "Hf": 0.02, "Ga": 0.04, "Ba": 0.0}, "lowest_empty_state_shares": {"O": 0.62, "Si": 0.07, "Hf": 0.09, "Ga": 0.21, "Ba": 0.02}, "threshold_shift_V": -0.479, "largest_force_left_eV_per_angstrom": 0.112, "dopants": {"Ba": {"effective_coordination_number": 6.91, "oxygen_bond_angstrom": 2.744, "share_of_its_oxygens_on_Si": 0.64, "share_of_its_oxygens_on_Hf": 0.71}, "Ga": {"effective_coordination_number": 3.9, "oxygen_bond_angstrom": 1.85, "share_of_its_oxygens_on_Si": 0.44, "share_of_its_oxygens_on_Hf": 0.61}}, "Si_O_Si_bridges": 41, "oxygens_on_one_Si": 15, "O_O_bonds": 0}, "structure_from_the_learned_potentials": {"cell_angstrom": [10.5, 10.5, 29.0], "elements": "O O Si O O O O O O Si Si O Si Si Si O O O Si O O O Si O O O Si Si O O Si O O O Si O Si O O Si O O O O O Si O Si O Si Si O O Si Si Si O O O O O Si O O O O Si Si O O O O Hf Hf O Hf O O Hf O Hf O O Hf Hf O Hf O Hf O O O O O O Hf O O O O O Hf O Hf O O Hf Hf O O Hf O O O O O O O O O Hf O O O O Hf O O Hf Hf Hf O O Hf O Hf Hf O O O O O Hf O Ga O O O O Ga Ga O Ba Ba Ga Ga Ga O O O O O O", "tags": "1000010001111101010001000001111010010001110111011001110010010001001010101112121211112221212222111111221111212121222121221211221211112222222211221111111111111111111", "positions_angstrom": [[5.161, 4.395, 10.215], [2.27, 1.735, 8.458], [4.449, 5.534, 6.261], [8.019, 7.15, 5.268], [8.524, 3.012, 6.493], [10.384, 4.921, 10.613], [5.318, 6.712, 5.52], [0.569, 9.319, 8.708], [6.514, 10.289, 7.758], [2.173, 2.718, 9.818], [1.785, 8.151, 11.846], [5.515, 8.502, 9.536], [8.372, 2.066, 12.374], [9.362, 9.063, 15.829], [6.81, 8.898, 8.576], [7.49, 0.618, 12.188], [5.598, 1.404, 5.895], [8.304, 9.054, 9.219], [6.651, 0.181, 6.16], [6.735, 7.722, 7.466], [9.37, 0.597, 7.912], [8.993, 10.075, 14.418], [8.494, 4.187, 7.605], [1.124, 5.967, 8.384], [9.398, 8.479, 6.959], [2.342, 7.92, 7.237], [1.857, 1.486, 6.871], [9.907, 3.414, 10.208], [3.348, 2.531, 10.963], [2.028, 7.364, 13.282], [6.29, 4.0, 13.84], [7.057, 4.287, 8.306], [6.769, 5.523, 14.181], [2.818, 5.676, 6.167], [5.484, 4.293, 8.65], [4.981, 4.237, 12.752], [4.62, 2.615, 6.393], [8.17, 0.663, 5.724], [8.886, 5.684, 7.189], [4.193, 9.37, 10.029], [0.769, 9.373, 12.106], [3.553, 10.122, 15.959], [1.88, 10.378, 6.639], [3.313, 8.645, 11.241], [8.601, 2.861, 10.962], [1.198, 5.588, 9.935], [4.791, 5.529, 7.856], [4.7, 3.362, 11.377], [5.006, 0.163, 10.544], [1.972, 9.331, 7.872], [1.638, 6.504, 6.917], [7.544, 3.105, 13.323], [10.208, 10.382, 16.554], [5.102, 9.733, 16.148], [9.27, 1.555, 6.589], [6.573, 7.714, 5.846], [1.502, 6.945, 10.759], [0.367, 1.914, 6.312], [4.869, 4.063, 5.661], [5.308, 10.313, 13.092], [4.868, 2.918, 7.995], [9.285, 6.987, 6.307], [3.149, 9.836, 8.864], [5.785, 2.224, 11.604], [9.59, 3.572, 8.633], [6.321, 9.27, 5.374], [5.827, 0.641, 11.845], [9.541, 9.507, 8.215], [0.682, 2.41, 10.388], [3.066, 2.214, 6.074], [2.283, 4.362, 9.761], [0.346, 6.641, 5.916], [5.0, 4.617, 19.593], [8.364, 4.504, 19.577], [10.29, 0.25, 19.937], [3.266, 0.622, 22.195], [5.255, 9.381, 17.73], [8.516, 9.714, 21.716], [3.09, 1.672, 18.494], [6.765, 7.309, 23.729], [6.988, 9.608, 14.073], [8.769, 2.751, 18.583], [10.32, 5.355, 20.014], [6.909, 1.632, 18.589], [10.266, 5.87, 22.206], [3.262, 4.495, 23.679], [8.519, 3.205, 23.302], [3.371, 8.285, 19.737], [5.017, 8.456, 23.3], [6.514, 0.436, 20.074], [1.517, 6.986, 21.913], [5.015, 1.74, 21.909], [5.016, 6.988, 21.911], [3.264, 9.746, 23.663], [9.82, 1.642, 12.882], [8.694, 9.284, 19.504], [8.696, 5.654, 18.016], [0.317, 8.514, 15.128], [5.093, 1.877, 17.771], [10.38, 8.092, 19.69], [10.264, 7.308, 23.728], [3.266, 5.869, 22.206], [3.376, 0.322, 19.988], [10.2, 1.362, 18.046], [8.124, 8.032, 15.225], [3.507, 3.204, 19.658], [6.765, 5.872, 22.203], [1.663, 9.652, 16.242], [10.27, 2.055, 23.722], [0.177, 2.653, 16.442], [8.516, 8.459, 23.301], [3.269, 5.64, 20.103], [8.521, 4.464, 21.723], [1.52, 1.739, 21.904], [1.512, 9.711, 21.715], [6.927, 8.354, 19.584], [6.768, 9.751, 23.672], [1.682, 0.226, 18.003], [5.022, 9.712, 21.716], [10.271, 4.498, 23.68], [1.67, 9.242, 19.551], [3.266, 2.052, 23.729], [6.717, 5.706, 20.05], [1.424, 0.586, 14.553], [5.012, 4.462, 21.723], [5.016, 3.205, 23.304], [1.489, 8.193, 17.657], [6.767, 4.498, 23.674], [1.706, 4.367, 19.65], [5.106, 9.238, 19.705], [10.415, 6.754, 18.042], [1.34, 5.186, 17.866], [8.515, 6.988, 21.912], [10.268, 0.62, 22.196], [6.766, 2.058, 23.725], [1.516, 8.455, 23.3], [6.766, 0.623, 22.197], [3.269, 7.306, 23.732], [10.266, 9.749, 23.671], [8.518, 1.739, 21.909], [5.44, 8.433, 15.19], [4.965, 4.772, 17.586], [1.519, 3.204, 23.302], [1.516, 4.46, 21.721], [1.61, 2.298, 15.16], [0.036, 6.1, 15.917], [1.682, 4.05, 14.691], [9.126, 8.336, 17.409], [6.592, 3.269, 19.667], [0.485, 6.829, 14.257], [4.632, 3.29, 16.542], [5.649, 3.271, 15.097], [4.672, 7.03, 13.104], [6.642, 6.925, 17.139], [0.048, 0.052, 13.383], [0.759, 4.445, 16.228], [8.058, 6.809, 13.681], [8.356, 0.274, 18.18], [9.68, 6.384, 13.129], [1.197, 2.533, 18.983], [2.954, 2.489, 16.542], [6.339, 0.194, 15.716], [6.994, 8.022, 12.813]]}, "structure_after_r2SCAN": {"cell_angstrom": [10.5, 10.5, 29.0], "elements": "O O Si O O O O O O Si Si O Si Si Si O O O Si O O O Si O O O Si Si O O Si O O O Si O Si O O Si O O O O O Si O Si O Si Si O O Si Si Si O O O O O Si O O O O Si Si O O O O Hf Hf O Hf O O Hf O Hf O O Hf Hf O Hf O Hf O O O O O O Hf O O O O O Hf O Hf O O Hf Hf O O Hf O O O O O O O O O Hf O O O O Hf O O Hf Hf Hf O O Hf O Hf Hf O O O O O Hf O Ga O O O O Ga Ga O Ba Ba Ga Ga Ga O O O O O O", "tags": "1000010001111101010001000001111010010001110111011001110010010001001010101112121211112221212222111111221111212121222121221211221211112222222211221111111111111111111", "positions_angstrom": [[5.228, 4.33, 10.232], [2.27, 1.735, 8.458], [4.449, 5.534, 6.261], [8.019, 7.15, 5.268], [8.524, 3.012, 6.493], [10.476, 4.864, 10.597], [5.318, 6.712, 5.52], [0.569, 9.319, 8.708], [6.514, 10.289, 7.758], [2.255, 2.694, 9.814], [1.964, 8.002, 11.836], [5.529, 8.465, 9.517], [8.579, 1.885, 12.308], [9.679, 8.744, 15.742], [6.81, 8.898, 8.576], [7.662, 0.478, 12.074], [5.598, 1.404, 5.895], [8.304, 9.055, 9.215], [6.651, 0.181, 6.16], [6.735, 7.722, 7.466], [9.37, 0.597, 7.912], [9.266, 9.839, 14.386], [8.494, 4.187, 7.605], [1.124, 5.967, 8.384], [9.398, 8.479, 6.959], [2.342, 7.92, 7.237], [1.857, 1.486, 6.871], [9.991, 3.368, 10.18], [3.439, 2.484, 10.946], [2.294, 7.146, 13.207], [6.518, 3.806, 13.776], [7.057, 4.287, 8.306], [7.012, 5.319, 14.113], [2.818, 5.676, 6.167], [5.484, 4.293, 8.65], [5.171, 4.104, 12.745], [4.62, 2.615, 6.393], [8.17, 0.663, 5.724], [8.886, 5.684, 7.189], [4.223, 9.352, 10.004], [0.904, 9.169, 12.09], [3.887, 9.782, 15.84], [1.88, 10.378, 6.639], [3.43, 8.578, 11.218], [8.729, 2.72, 10.918], [1.28, 5.526, 9.906], [4.791, 5.529, 7.856], [4.825, 3.247, 11.378], [5.065, 0.126, 10.518], [1.972, 9.331, 7.872], [1.638, 6.504, 6.917], [7.785, 2.933, 13.259], [10.581, 10.023, 16.466], [5.427, 9.374, 16.036], [9.27, 1.555, 6.589], [6.573, 7.714, 5.846], [1.663, 6.852, 10.717], [0.367, 1.914, 6.312], [4.869, 4.063, 5.661], [5.561, 10.06, 13.002], [4.868, 2.918, 7.995], [9.285, 6.987, 6.307], [3.149, 9.836, 8.864], [5.9, 2.096, 11.607], [9.59, 3.572, 8.633], [6.321, 9.27, 5.374], [5.986, 0.504, 11.798], [9.541, 9.507, 8.215], [0.771, 2.388, 10.381], [3.066, 2.214, 6.074], [2.377, 4.324, 9.696], [0.346, 6.641, 5.916], [5.426, 4.185, 19.49], [8.78, 4.094, 19.461], [10.706, -0.177, 19.821], [3.696, 0.16, 22.076], [5.589, 8.96, 17.597], [8.946, 9.252, 21.597], [3.496, 1.244, 18.392], [7.195, 6.847, 23.611], [7.284, 9.362, 13.951], [9.164, 2.352, 18.462], [10.735, 4.929, 19.898], [7.313, 1.224, 18.478], [10.696, 5.408, 22.087], [3.692, 4.034, 23.561], [8.949, 2.743, 23.184], [3.762, 7.861, 19.619], [5.447, 7.995, 23.182], [6.934, 0.0, 19.949], [1.947, 6.524, 21.795], [5.444, 1.278, 21.791], [5.446, 6.526, 21.793], [3.694, 9.284, 23.544], [10.011, 1.425, 12.813], [9.085, 8.876, 19.38], [9.092, 5.253, 17.901], [0.599, 8.19, 15.012], [5.49, 1.473, 17.663], [10.778, 7.676, 19.566], [10.694, 6.846, 23.61], [3.696, 5.407, 22.088], [3.795, -0.112, 19.869], [10.604, 0.993, 17.948], [8.427, 7.76, 15.113], [3.92, 2.786, 19.525], [7.195, 5.41, 22.084], [2.0, 9.269, 16.122], [10.7, 1.593, 23.604], [0.576, 2.288, 16.344], [8.946, 7.998, 23.182], [3.696, 5.208, 19.987], [8.951, 4.002, 21.604], [1.95, 1.278, 21.785], [1.941, 9.249, 21.597], [7.32, 7.93, 19.434], [7.198, 9.29, 23.554], [2.076, -0.18, 17.885], [5.451, 9.25, 21.598], [10.701, 4.036, 23.562], [2.069, 8.826, 19.427], [3.696, 1.59, 23.611], [7.141, 5.276, 19.938], [1.744, 0.256, 14.445], [5.442, 4.0, 21.605], [5.445, 2.743, 23.186], [1.871, 7.797, 17.514], [7.196, 4.036, 23.556], [2.125, 3.956, 19.529], [5.502, 8.808, 19.584], [10.803, 6.356, 17.924], [1.736, 4.798, 17.748], [8.944, 6.527, 21.793], [10.698, 0.158, 22.078], [7.196, 1.596, 23.607], [1.946, 7.993, 23.182], [7.196, 0.161, 22.079], [3.698, 6.844, 23.613], [10.695, 9.288, 23.552], [8.947, 1.278, 21.791], [5.769, 8.118, 15.033], [5.395, 4.381, 17.493], [1.949, 2.742, 23.183], [1.946, 3.998, 21.602], [2.019, 1.939, 15.079], [0.416, 5.734, 15.804], [2.073, 3.681, 14.573], [9.491, 7.954, 17.294], [7.012, 2.838, 19.572], [0.771, 6.517, 14.162], [4.999, 2.906, 16.477], [5.925, 2.977, 14.984], [4.958, 6.874, 12.892], [7.018, 6.532, 17.0], [0.274, -0.132, 13.36], [1.147, 4.079, 16.105], [8.333, 6.565, 13.579], [8.759, -0.123, 18.072], [9.948, 6.084, 13.056], [1.612, 2.119, 18.888], [3.334, 2.1, 16.459], [6.652, -0.136, 15.632], [7.331, 7.799, 12.67]]}, "run_times": ["melt and quench of 2 cells with the learned potential PET-MAD, 64 runs (163 atoms): 2,168 to 7,586 s each on 4 vCPUs (AMD EPYC, Intel Xeon).", "r²SCAN relaxation, 128 runs (163 atoms): 116 to 710 s each on 16 vCPUs (AMD EPYC, Intel Xeon).", "HSE06 single point, 4 runs (163 atoms): 454 to 679 s each on 16 vCPUs (AMD EPYC)."]}